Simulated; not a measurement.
{"formula": "FeNiGe4", "space_group": "I4/mcm", "property": "altermagnetism and spin splitting", "method": {"name": "r²SCAN", "program": "dft", "known_error": "Its classing of a given order agreed with a second analysis for all 137 antiferromagnets in our tests, so it is as sure as the calculated order and structure."}, "notes": ["The remaining notes are on the crystal's structure and ground state.", "r²SCAN puts the magnetic metals Cr, Fe and Co too low in energy beside many of their compounds, so one that has been made can seem unstable, most of all where that element is among its competing phases.", "r²SCAN can give a metal moments that are too large, or that the real one lacks, and can choose the wrong order."], "structure": {"cell": {"a": 5.777, "c": 10.377}, "sites": [["Fe", "4a", 0, 0, 0.25], ["Ni", "4c", 0, 0, 0], ["Ge", "16l", 0.1564, 0.6564, 0.1283]], "relaxed_in": "r²SCAN", "starting_structure": "a calculated one from the Alexandria database"}, "values": {"is_altermagnet": false, "largest_spin_moment_within_a_sphere_μB": 1.93}, "ground_state": {"method": "r²SCAN", "program": "dft", "energy_above_hull_meV_per_atom": 178, "magnetic_order": "antiferromagnetic"}, "notes_on_the_results": {"notes": ["In the calculated order, spins are opposed in all of the Fe–Fe pairs at 4.09 Å and in all at 5.19 Å. The real crystal's pattern can be another.", "It isn't an altermagnet, since an inversion takes one spin's atoms to the other's, which makes the two spins' bands the same at every k-point. None of the orders that were searched is one."]}}